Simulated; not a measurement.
{"material": "anatase TiO₂ with 2 Ga for Ti and 1 W for Ti in 8 formula units, in the lowest arrangement found, stress-free", "wanted": "its permittivity, soft modes and gap, as a capacitor's dielectric", "series": ["anatase TiO₂ with 2 Ga for Ti in 8 formula units, made neutral, in the lowest arrangement found, stress-free: what makes it neutral changes", "anatase TiO₂ with 2 M for Ti and 1 W for Ti in 8 formula units, in the lowest arrangement found, stress-free: M changes", "anatase TiO₂ with 2 Ga for Ti and 1 M for Ti in 8 formula units, in the lowest arrangement found, stress-free: M changes", "anatase TiO₂ with n times 2 Ga for Ti and 1 W for Ti, in the lowest arrangement found, stress-free: the share changes"], "method": "Plane-wave PAW DFT in VASP 6.6.1 (a patched build, r10), at 0 K and without spin, in a neutral periodic cell, Ti₅Ga₂WO₁₆. It has a cutoff of 600 eV, mostly the GW potentials, a correction for Pulay stress, and 8 k-points, moved a quarter of a step off Γ. The learned potential PET-MAD relaxed all 6 distinct arrangements of the added and missing atoms. It then searched for distortions from 190 shaken starts, and PBEsol relaxed its lowest 2 minima and went on from the lowest. The arrangements had two searches, of which the second and longer favoured symmetric ones, and replaced the first only if PBEsol put it 3 meV per formula unit lower. As the cell repeats, its added Ga and W atoms form endless sheets of sites under 4 Å apart. Each functional relaxed the atoms and the lattice itself, and went on downhill wherever a vibration at Γ was unstable, alone or with a strain, whose stiffness was taken from the learned potential. So only distortions with this cell's period were tried. Force constants are by central differences: along all 69 directions in PBEsol, and along the soft and polar ones (16 in r²SCAN+rVV10 and 18 in the LDA) in the others, with PBEsol's between the rest. Optical permittivities and Born charges are by perturbation theory, which VASP doesn't have for meta-GGAs. So each permittivity that is labelled r²SCAN+rVV10 has that functional's structure and forces, but PBEsol's optical part and Born charges on that structure. For fields of 1 MV/cm, the atoms are relaxed at fixed strain under the field's forces on their zero-field Born charges, with the symmetry that the field leaves. Gaps are on a finer mesh through Γ. A hybrid's is for the r²SCAN+rVV10 structure, as PBEsol's gap there plus the hybrid's change from it on a coarse mesh. The dielectric-dependent hybrid is PBE0 with its share of exact exchange set to 1 over PBEsol's mean optical permittivity there. In r²SCAN+rVV10 the force on an atom of Ga has a numerical ripple as it crosses the real-space grid. That was measured by sliding the whole crystal rigidly, at one k-point, and taken off the force constants, though some of it remains in the structure and in the values in a field. ", "definitions": "Permittivities are relative and at fixed strain, for one domain with classical ions at 0 K, and have no part from moving walls, hopping defects or carriers. a, b and c are the conventional axes of the ideal anatase structure, as this cell deforms them. Where it shears them, values along a, b and c are along the three perpendicular directions that lie nearest to them. A mean is a third of the trace. A numerical range is for every force constant being 0.1 eV/Å² stiffer or softer, and a permittivity is given as over a value where a direction that carries a dipole is too flat to resolve. The permittivity between two fields is the change in electric displacement over the change in field, each applied to the relaxed cell. An axis's soft mode is the lowest transverse vibration that gives at least a tenth of the ions' permittivity along it, or else the one that gives most. Where several give about a tenth, a slight change in the forces can change which that is. A negative frequency is an imaginary one. A polar distortion is one that allows a polarisation which the ions on their ideal sites wouldn't, and may be only a dopant's off-centring. Shifts are from the nearest ideal sites, less the anions' mean shift. Their polarisation has no part from the electrons, and includes that of the atoms that move around a dopant or vacancy, which isn't ferroelectricity. Space groups hold within 0.012 Å, and coordinations are Hoppe's effective ones. A cell's framework is the bonds of the cations on Ti's sites, up to 1.3 times each one's mean length. The cell counts as its phase while it keeps most of the ideal framework's bonds, gains few others, and keeps roughly its shape, so it may be tilted, distorted, or rebuilt around a dopant.", "known_errors": ["Against measurements, where the first method is judged by marks that were set beforehand. In these checks alone, a cell with any polar distortion counts as having a 1/ε of 0, since none of the measured crystals is ferroelectric.", "1/ε of rutile, anatase, SnO₂ and GeO₂ at room temperature, in r²SCAN+rVV10, PBEsol and the LDA: 7 values are off by a mean 27%, 31% and 21%, or with signs −23%, −31% and −19% (mark 20%). That misses.", "1/ε of rutile, titanates and BaZrO₃ under 50 K, in r²SCAN+rVV10, PBEsol and the LDA: 6 values are off by a mean 32%, 49% and 31%, or with signs −27%, −49% and −2.7% (mark 20%). That misses.", "1/ε between undoped oxides or their axes, in r²SCAN+rVV10, PBEsol and the LDA: 20 changes are off by 23%, 24% and 26% of their mean size (mark 50%); the sign is right in 20, 20 and 20 of 20 (mark 80%). That passes. Scored again afterwards, with each polar cell's own permittivity: 20 changes are off by 24%, 26% and 26% of their mean size; the sign is right in 20, 19 and 20 of 20.", "1/ε with doping or alloying, in rutile, perovskites and MgO, where Al in rutile has only a sign, in r²SCAN+rVV10, PBEsol and the LDA: 7 changes are off by 132%, 122% and 136% of their mean size (mark 50%); the sign is right in 8, 5 and 7 of 10 (mark 80%). That misses. Scored again afterwards, with each polar cell's own permittivity: 7 changes are off by 62%, 72% and 63% of their mean size; the sign is right in 8, 6 and 7 of 10.", "SrTiO₃'s permittivity between ±1 MV/cm at room temperature, from a fit that is probably extrapolated, and which of two directions in rutile a field lowers more, in r²SCAN+rVV10, PBEsol and the LDA: 1 value is off by 39%, 54% and 17%, or with signs 39%, 54% and 17% (mark 30%); the sign is right in 1, 1 and 1 of 1 (mark 100%). That misses.", "Undoped oxides' soft modes at room temperature, in r²SCAN+rVV10, PBEsol and the LDA: 11 values are off by a mean 17%, 27% and 15%, or with signs −14%, −27% and −9% (mark 15%). That misses.", "Undoped oxides' lattice constants at room temperature, in r²SCAN+rVV10, PBEsol and the LDA: 12 values are off by a mean 0.2%, 0.3% and 1.2%, or with signs −0.2%, −0.3% and −1.2% (mark 0.5%). That passes.", "Undoped oxides' optical permittivity, which for the first method is PBEsol's on its structure, in r²SCAN+rVV10, PBEsol and the LDA: 7 values are off by a mean 15%, 16% and 15%, or with signs 15%, 16% and 15% (mark 10%). That misses.", "Undoped oxides' gaps, mostly optical ones, in HSE06, the dielectric-dependent hybrid, r²SCAN+rVV10, PBEsol and the LDA: 18 values are off by a mean 8%, 6%, 29%, 42% and 40%, or with signs −2.6%, 3.0%, −29%, −42% and −40% (mark 10%); 11 changes are off by 38%, 20%, 38%, 48% and 43% of their mean size (mark 50%); the sign is right in 10, 11, 10, 9 and 10 of 11 (mark 80%). That passes.", "A ferroelectric cell's permittivity is that of one frozen domain. So a dopant or strain that makes it more polar can lower it here, and yet raise it at room temperature, by bringing the Curie point nearer. No such permittivity has a check against measurements.", "A finer k-mesh moved a soft mode's force constant by up to 0.1 eV/Å² in rutile, anatase and SrTiO₃, which is about 3% of a permittivity of 100, and 30% of one of 1,000. Equivalent axes can differ by as much. Four cases were repeated whole on finer meshes, which moved their gaps by under 1%.", "In the first 63 repeats in Quantum ESPRESSO, with other potentials, PBEsol's 1/ε differed by a median 3%. Soft crystals differed more: KTaO₃'s permittivity was about 330 here and 2,500 there, and BaO's 109 and 75.", "A doped cell is one arrangement, and not an average over them. So the arrangement, and the cell's shape, can decide the sign of a change, and of a trend with the share.", "The learned potential slightly favours polar forms. Of the first 135 cells that were searched again from another seed, two ended lower, by 1 and 4 meV per formula unit. "], "static_permittivity_along_a_b_c": {"r²SCAN+rVV10": [42.0, 38.4, 20.8], "PBEsol": [46.3, 42.4, 21.3], "LDA": [36.3, 35.4, 20.4]}, "mean_static_permittivity": {"r²SCAN+rVV10": 33.7, "PBEsol": 36.7, "LDA": 30.7}, "optical_permittivity_along_a_b_c": {"PBEsol on the r²SCAN+rVV10 structure": [5.94, 6.0, 5.65], "PBEsol": [5.91, 5.99, 5.65], "LDA": [5.93, 6.02, 5.65]}, "along a (the most polarisable axis in PBEsol)": {"static_permittivity's_numerical_range": {"r²SCAN+rVV10": [41.1, 43.0], "PBEsol": [45.1, 47.8], "LDA": [35.7, 36.9]}, "permittivity_between_fields_of_±1_MV_per_cm": {"r²SCAN+rVV10": 41.2, "PBEsol": 45.2, "LDA": 36.0}, "polarisation_gained_in_each_field_uC_per_cm2": {"r²SCAN+rVV10": [3.62, 3.51], "PBEsol": [4.02, 3.81], "LDA": [3.13, 3.07]}, "energy_stored_in_each_field_J_per_cm3": {"r²SCAN+rVV10": [1.79, 1.73], "PBEsol": [1.99, 1.85], "LDA": [1.56, 1.51]}}, "soft_mode_along_a_b_c_per_cm": {"r²SCAN+rVV10": [143, 159, 323], "PBEsol": [132, 146, 312], "LDA": [155, 263, 322]}, "its_share_of_the_ions'_permittivity": {"r²SCAN+rVV10": [0.13, 0.12, 0.43], "PBEsol": [0.2, 0.14, 0.29], "LDA": [0.16, 0.44, 0.21]}, "the_cell's_lowest_and_highest_optical_vibration_per_cm": {"PBEsol": [59, 875]}, "gap_eV": {"r²SCAN+rVV10": 2.62, "PBEsol": 2.24, "LDA": 2.2, "HSE06": 3.79, "dielectric-dependent hybrid": 3.8}, "dielectric-dependent_hybrid's_share_of_exact_exchange": 0.171, "space_group": {"r²SCAN+rVV10": "Cm, whose arrangement is itself polar", "PBEsol": "Cm, whose arrangement is itself polar", "LDA": "Cm, whose arrangement is itself polar"}, "a_b_c_A": {"r²SCAN+rVV10": [3.779, 3.765, 9.632], "PBEsol": [3.78, 3.761, 9.692], "LDA": [3.749, 3.731, 9.609]}, "angles_deg": {"r²SCAN+rVV10": [90.0, 89.8, 90.0], "PBEsol": [90.0, 89.8, 90.0], "LDA": [90.0, 89.8, 90.0]}, "volume_per_formula_unit_A3": {"r²SCAN+rVV10": 34.26, "PBEsol": 34.45, "LDA": 33.6}, "mean_polar_shift_of_Ti_along_a_b_c_A": {"r²SCAN+rVV10": [0.01, 0.0, -0.026], "PBEsol": [0.008, 0.0, -0.026], "LDA": [0.009, 0.0, -0.025]}, "polarisation_of_the_ions'_shifts_by_formal_charges_uC_per_cm2": {"r²SCAN+rVV10": 2.1, "PBEsol": 2.3, "LDA": 2.2}, "what_explains_them_in_r²SCAN+rVV10": {"by_element": {"Ti": {"mean_bond_A": 1.943, "shortest_bond_A": 1.855, "coordination": 5.8, "largest_shift_A": 0.09, "mean_PBEsol_born_charge_along_a_b_c_e": [6.09, 6.26, 5.2]}, "Ga": {"mean_bond_A": 1.968, "shortest_bond_A": 1.929, "coordination": 5.9, "largest_shift_A": 0.05, "mean_PBEsol_born_charge_along_a_b_c_e": [4.19, 4.07, 3.84]}, "W": {"mean_bond_A": 1.906, "shortest_bond_A": 1.878, "coordination": 5.9, "largest_shift_A": 0.02, "mean_PBEsol_born_charge_along_a_b_c_e": [6.94, 6.72, 7.47]}, "O": {"largest_shift_A": 0.06, "mean_PBEsol_born_charge_along_a_b_c_e": [-2.86, -2.88, -2.57]}}, "framework's_bonds": {"ideal": 48, "lost": 0, "new": 0}, "valence_edge": {"over_the_mean_potential_at_the_oxygen_cores_eV": 122.42, "elements'_shares": {"O": 0.96}}, "conduction_edge": {"over_the_mean_potential_at_the_oxygen_cores_eV": 125.04, "elements'_shares": {"Ti": 0.97}}}, "changes": {"from": "anatase TiO₂, stress-free", "1000 over the mean static permittivity": {"r²SCAN+rVV10": 8.7, "PBEsol": 8.0, "LDA": 10.2, "methods_agree_on_the_sign": "yes"}, "the permittivity between fields of ±1 MV/cm along the most polarisable axis": {"r²SCAN+rVV10": -16.1, "PBEsol": -17.4, "LDA": -17.1, "methods_agree_on_the_sign": "yes"}, "the gap, in eV": {"r²SCAN+rVV10": 0.07, "PBEsol": 0.1, "LDA": 0.09, "HSE06": 0.1, "dielectric-dependent hybrid": 0.3, "methods_agree_on_the_sign": "yes"}}, "r²SCAN+rVV10_structure": {"cell_A": [[3.779, 3.765, 0.006], [3.779, -3.765, 0.006], [-0.015, 0.0, -9.632]], "fractional_positions": {"Ti": "0.0098 0.5098 0.4939; 0.2526 0.2467 0.2530; 0.0047 0.9915 0.0061; 0.7467 0.7526 0.2530; 0.4915 0.5047 0.0061", "Ga": "0.4934 0.9934 0.4977; 0.2535 0.7535 0.7471", "W": "0.7513 0.2513 0.7483", "O": "0.0036 0.5036 0.2920; 0.9950 0.4950 0.7110; 0.9972 0.0069 0.7930; 0.5011 0.0011 0.2882; 0.2478 0.2503 0.0421; 0.2461 0.2474 0.4545; 0.5071 0.0071 0.7093; 0.0006 0.9993 0.2061; 0.2459 0.7459 0.5468; 0.2497 0.7497 0.9541; 0.5069 0.4972 0.7930; 0.7520 0.2520 0.5481; 0.7503 0.7478 0.0421; 0.7474 0.7461 0.4545; 0.7464 0.2464 0.9541; 0.4993 0.5006 0.2061"}}, "run_times": ["a search with the learned potential PET-MAD (24 atoms): 93 s on 16 vCPUs (AMD EPYC).", "a search with the learned potential PET-MAD (24 atoms): 150 s on 32 vCPUs (AMD EPYC).", "PBEsol relaxation in VASP, 3 runs (24 atoms): 115 to 181 s each on 16 vCPUs (AMD EPYC, Intel Xeon).", "PBEsol forces on displaced atoms in VASP, 4 runs (24 atoms): 602 to 1,064 s each on 16 vCPUs (AMD EPYC, Intel Xeon).", "r²SCAN+rVV10 relaxation in VASP (24 atoms): 985 s on 16 vCPUs (AMD EPYC).", "PBEsol permittivity and Born charges by perturbation theory in VASP, 2 runs (24 atoms): 454 to 690 s each on 16 vCPUs (AMD EPYC).", "r²SCAN+rVV10 forces on displaced atoms in VASP, 3 runs (24 atoms): 889 to 1,279 s each on 16 vCPUs (AMD EPYC, Intel Xeon).", "r²SCAN+rVV10 forces on a crystal that slides across the grid in VASP, 2 runs (24 atoms): 587 to 1,761 s each on 16 vCPUs (AMD EPYC, Intel Xeon).", "r²SCAN+rVV10 relaxation under constant forces in VASP, 2 runs (24 atoms): 851 to 856 s each on 16 vCPUs (AMD EPYC).", "r²SCAN+rVV10 levels on a fine mesh in VASP (24 atoms): 763 s on 16 vCPUs (AMD EPYC).", "PBEsol relaxation under constant forces in VASP, 2 runs (24 atoms): 195 to 220 s each on 16 vCPUs (AMD EPYC, Intel Xeon).", "PBEsol levels on a fine mesh in VASP, 2 runs (24 atoms): 350 to 401 s each on 16 vCPUs (AMD EPYC).", "LDA relaxation in VASP (24 atoms): 334 s on 16 vCPUs (AMD EPYC).", "LDA forces on displaced atoms in VASP, 3 runs (24 atoms): 138 to 730 s each on 16 vCPUs (AMD EPYC).", "LDA permittivity and Born charges by perturbation theory in VASP (24 atoms): 568 s on 16 vCPUs (AMD EPYC).", "LDA relaxation under constant forces in VASP, 2 runs (24 atoms): 162 to 166 s each on 16 vCPUs (AMD EPYC).", "LDA levels on a fine mesh in VASP (24 atoms): 441 s on 16 vCPUs (AMD EPYC).", "HSE06 single point in VASP (24 atoms): 1,256 s on 32 vCPUs (AMD EPYC).", "dielectric-dependent hybrid single point in VASP (24 atoms): 574 s on 32 vCPUs (Intel Xeon)."]}